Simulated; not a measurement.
{"formula": "SrPdSb", "space_group": "I4_1md", "property": "plasma frequency and Fermi velocity", "method": {"name": "r²SCAN+rVV10", "program": "The DFT code and BoltzTraP2 26.3.1", "known_error": "In our tests on 28 metals, its plasma frequencies missed the measured ones by 13% in the median and were mostly too high, most of all in the magnets Fe and FeSn, at 1.7 and 2.6 times the measured."}, "notes": ["BoltzTraP2 interpolated the bands from 335 irreducible k-points. The sums over the Fermi surface are at 300 K, without spin–orbit coupling. The plasma frequency is Drude's, unscreened. All electrons are taken to have one mean free path λ, which isn't calculated. Correlations that make electrons heavier are left out."], "values": {"plasma_frequency_eV": 3.74, "rms_fermi_velocity_1e5_m_per_s": 6.19, "resistivity_times_mean_free_path_1e-16_ohm_m2": 22.1, "lowest_plasma_frequency_eV": 3.44, "highest_plasma_frequency_eV": 3.88, "resistivity_times_mean_free_path_along_best_axis_1e-16_ohm_m2": 20.1, "resistivity_times_mean_free_path_along_worst_axis_1e-16_ohm_m2": 27.9}, "structure": {"cell": {"a": 4.499, "c": 15.838}, "sites": [["Sr", "4a", 0, 0, 0], ["Pd", "4a", 0, 0, 0.4178], ["Sb", "4a", 0, 0, 0.583]], "relaxed_in": "r²SCAN+rVV10", "starting_structure": "a calculated one from the Alexandria database"}, "ground_state": {"method": "r²SCAN+rVV10", "program": "dft", "energy_above_hull_meV_per_atom": 0, "magnetic_order": "none"}, "notes_on_the_results": {"notes": ["The plasma frequency is 3.88 eV in the ab plane and 3.44 along c, with a root mean square of 3.74. On their own k-mesh, these sums have 0.37 states per eV and atom at the Fermi level.", "The resistivity times λ is 20.1 × 10⁻¹⁶ Ω m² in the ab plane and 27.9 along c, with a harmonic mean of 22.1."]}, "run_times": {"this_property": ["r²SCAN+rVV10 single point with band energies (6 atoms, 288 k-points, bands at 60 k-points): 27 s on 4 vCPUs (Intel Xeon).", "r²SCAN+rVV10 single point with band energies, 4 runs (6 atoms, 288 k-points): from 7 s (bands at 161 k-points) to 14 s (bands at 320 k-points) on 16 vCPUs, summing to 46 s.", "BoltzTraP2, band interpolation and Boltzmann transport, 3 runs (6 atoms, 5 bands): from 4 s (161 irreducible k-points) to 6 s (60 irreducible k-points) on 4 vCPUs (AMD EPYC), summing to 15 s.", "Together these used 15 vCPU-minutes."]}}